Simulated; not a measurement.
{"formula": "Pd4Au3Sn", "space_group": "I4/mmm", "property": "optical response and colour of a metal", "method": {"name": "r²SCAN", "program": "dft", "known_error": "In our tests on 21 metals, its reflectance near 633 nm missed the measured one by 4 percentage points in the median, but by 19 to 28 in copper, TiN and AuAl₂, and in an earlier test by 38 in VN."}, "notes": ["The spectrum is that of independent particles, without local fields or spin–orbit coupling. The free electrons' damping isn't calculated, but taken as 0.1 eV. The transitions between bands are smeared by 0.1 eV, and their lifetimes, which would smooth peaks and dips, are left out.", "A reflectance is a flat surface's at normal incidence, and the colour is that of its mirror reflection in daylight. They and ε are means over polarisations. The film is free-standing and has that mean ε, and the sunlight is AM1.5G. The sphere is far smaller than the wavelength, and a value for a range is a mean over photon energy.", "r²SCAN puts the filled d bands of Au too high, so any transitions from them begin too low, in a true metal by some tenths of an eV.", "The lowest plasmon is taken as the first energy at which ε₁ rises through zero with an ε₂ under 2, or under 5 if that zero is sharp."], "values": {"unscreened_plasma_energy_of_free_electrons_eV": 5.55, "least_unscreened_plasma_energy_over_polarisations_eV": 5.3, "polarisation_of_plasmon_and_onset": "along c", "lowest_plasmon_eV": null, "interband_onset_eV": null, "reflectance_percent": {"450 nm": 52, "550 nm": 58, "633 nm": 60, "650 nm": 60}, "permittivity_at_633_nm": {"ε1": -6.1, "ε2": 17}, "interband_ε2": {"0.5 eV": 54, "0.75 eV": 36, "1 eV": 36, "1.25 eV": 29, "1.5 eV": 20, "2 eV": 17, "3 eV": 9.6, "5 eV": 5.7}, "plasmonic_quality_−ε1/ε2_at_633_nm": 0.35, "colour_CIELAB": {"L*": 81, "a*": 0, "b*": 5, "C*": 5}, "sunlight_absorbed_by_an_opaque_piece_percent": 35, "daylight_through_a_10_nm_film_percent": 28, "width_of_hyperbolic_range_eV": 0.0, "absorption_of_a_small_sphere_in_water_um2_per_um3": {"400 to 700 nm": 21, "700 to 1350 nm": 4.9}, "mean_interband_ε2_from_800_to_2500_nm": 33}, "structure": {"cell": {"a": 4.221, "c": 14.779}, "sites": [["Pd", "8g", 0, 0.5, 0.123], ["Au", "2a", 0, 0, 0], ["Au", "4e", 0, 0, 0.2486], ["Sn", "2b", 0, 0, 0.5]], "relaxed_in": "r²SCAN", "starting_structure": "a calculated one from the Alexandria database"}, "ground_state": {"method": "r²SCAN", "program": "dft", "energy_above_hull_meV_per_atom": 14, "magnetic_order": "none"}, "notes_on_the_results": {"notes": ["The free electrons' plasma energy is 5.55 eV (5.3 across c and 6.0 along c). The plasmon is given for light polarised along c, where the crystal conducts best. That polarisation's ε₁ first rises through zero at 4.73 eV, but with an ε₂ of 5.0 that is too damped to count as a plasmon. That polarisation has no plasmon up to 24 eV.", "For light polarised along c, the ε₂ of the transitions between bands is already over 1 at 0.3 eV, the lowest energy that is looked at, so no onset is given.", "At 633 nm, depending on the polarisation, it reflects 59% across c and 63% along c, a contrast of 4 points.", "The absorption of a small sphere of it in water has no strong, clear peak between 0.5 and 5 eV, but rises to 66 μm² per μm³ by 5 eV. The sphere's plasmon needs ε₁ near −3.5 and a small ε₂.", "From 6.45 eV to 6.85 eV, ε₁ is negative for one polarisation and positive for another, and that is the widest of several such stretches. But to count as hyperbolic it has to be larger in size than ε₂ in both, and no such range is 0.05 eV wide. Within that stretch it comes nearest at 6.60 eV, where ε is 0.45 + 5.5i across c and −0.24 + 5.4i along c."]}, "run_times": {"this_property": ["r²SCAN single point with independent-particle optics (8 atoms, 400 k-points, 200-point k-mesh for the optics, 134 bands, k·p interpolation between the k-points): 65 s on 4 vCPUs (AMD EPYC)."]}}